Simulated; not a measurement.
{"formula": "C10H7F2MnO2", "space_group": "P-1", "property": "refractive index and optical absorption", "method": {"name": "r²SCAN+rVV10 by independent particles, moved to HSE06's gap, without excitons, local fields, phonons or spin–orbit coupling", "program": "dft", "known_error": "In our tests on three crystals of molecules or rare-gas atoms the refractive index was 6 to 9% too high, partly because their relaxed cells are denser than the measured ones."}, "notes": ["The onsets rest on HSE06's gap, which is too narrow in such crystals, and leave out excitons, which lower a real edge and so take back much of that error, or reverse it. In our two tests, that gap lay 0.3 and 0.4 eV above the measured edge of absorption.", "Coordinates of k are in the reciprocal axes of the conventional cell.", "The remaining notes are on the crystal's structure and ground state.", "In a crystal of molecules, the gap in r²SCAN+rVV10 was typically 35 to 45% narrower than by G₀W₀ in our tests."], "structure": {"cell": {"a": 6.621, "b": 7.925, "c": 8.937, "alpha": 88.29, "beta": 97.58, "gamma": 105.08}, "sites": [["Mn", "2i", 0.2256, 0.1893, 0.2395], ["H", "2i", 0.0666, 0.4861, 0.1504], ["H", "2i", 0.0829, 0.2594, 0.934], ["H", "2i", 0.3352, 0.0219, 0.5072], ["H", "2i", 0.3283, 0.6409, 0.7631], ["H", "2i", 0.4298, 0.5456, 0.3361], ["H", "2i", 0.4575, 0.1843, -0.0126], ["H", "2i", 0.5151, 0.2356, 0.4833], ["C", "2i", 0.0482, 0.9051, 0.7811], ["C", "2i", 0.0597, 0.2852, 0.5256], ["C", "2i", 0.183, 0.2266, 0.4501], ["C", "2i", 0.1964, 0.4305, 0.1392], ["C", "2i", 0.2055, 0.3114, 0.025], ["C", "2i", 0.2722, 0.9816, 0.2228], ["C", "2i", 0.3545, 0.1541, 0.4645], ["C", "2i", 0.3895, 0.4628, 0.2372], ["C", "2i", 0.4034, 0.2713, 0.0537], ["C", "2i", 0.4829, 0.6352, 0.815], ["O", "2i", 0.2294, 0.9609, 0.7977], ["O", "2i", 0.3053, 0.8472, 0.2083], ["F", "2i", 0.0865, 0.3106, 0.675], ["F", "2i", 0.1127, 0.6658, 0.5335]], "relaxed_in": "r²SCAN+rVV10", "starting_structure": "a measured one from the Crystallography Open Database"}, "values": {"refractive_index_at_long_wavelengths": 1.79, "electronic_permittivity": 3.22, "refractive_index_at_589_nm": 1.83, "refractive_index_at_589_nm_by_polarisation": {"at 33° from c": 1.77, "at 33° from b": 1.83, "at 29° from a": 1.89}, "birefringence_at_long_wavelengths": 0.11, "birefringence_at_589_nm": 0.119, "abbe_number": 30, "onset_of_direct_absorption_at_1_per_μm_eV": 4.81, "onset_above_band_gap_eV": 0.14, "onset_of_direct_absorption_at_10_per_μm_eV": 5.62, "direct_absorption_at_589_nm_per_μm": 0, "efficiency_of_an_ideal_solar_cell_0.5_μm_thick_by_direct_absorption_percent": 0.0}, "ground_state": {"method": "r²SCAN+rVV10", "program": "dft", "energy_above_hull_meV_per_atom": 432, "magnetic_order": "none"}, "notes_on_the_results": {"notes": ["Every transition is moved up by 1.41 eV, which makes the least direct gap 4.72 eV, as in HSE06. The band gap in HSE06 is 4.68 eV, and without phonons nothing is absorbed between the two.", "The transition across r²SCAN+rVV10's least direct gap, at the zone-boundary point k = (−0.5, 0.5, 0.5), is weak: its Kane energy 2|p|²/m is 0.03 eV, as a mean over polarisations. The first transition at that point whose mean Kane energy is 1 eV or more lies 1.22 eV higher.", "Some polarisation reaches 1 per μm at 4.75 eV, and at 5.57 eV all of them do, a spread of 0.82 eV. The first polarisation lies at 31° from a and the last at 27° from c, 84° apart. In between, the strongest absorption falls back to 0.17 per μm, at 5.32 eV.", "Up to 12 eV, the mean ε₂, smoothed by 0.1 eV, has peaks of 0.24 at 5.0 eV, 3.4 at 6.0 eV, 5.7 at 7.1 eV and 2.3 at 9.5 eV.", "The remaining notes are on the crystal's structure and ground state.", "Its volume ends 5% smaller than in the measured structure from which it began. The calculation leaves out thermal and zero-point expansion."]}, "run_times": {"this_property": ["HSE06 single point with band energies (44 atoms, 12 k-points, bands at 7 k-points): 43 s on 16 vCPUs (Intel Xeon).", "r²SCAN+rVV10 single point with independent-particle optics (44 atoms, 48 k-points, 24-point k-mesh for the optics, 206 bands, k·p interpolation between the k-points): 50 s on 16 vCPUs (Intel Xeon).", "r²SCAN+rVV10 single point with independent-particle optics (44 atoms, 48 k-points, 1 k-point for the optics, 73 empty bands): 28 s on 16 vCPUs (AMD EPYC).", "Together these used 32 vCPU-minutes."]}}